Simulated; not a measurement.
{"formula": "BaPaAs2", "space_group": "R-3m", "property": "band gap", "method": {"name": "HSE06, without phonons or spin–orbit coupling", "program": "dft", "known_error": "We have no test on such magnets, and in our tests on four magnetic dioxides of actinides HSE06 missed the measured gap by 0.3 eV on average."}, "notes": ["The least direct gap is taken within one spin.", "HSE06's band edges were sought on its k-mesh, at points where the ground state's bands lie at or near their edges, and where its own levels pointed to a narrower gap. So a place that symmetry doesn't fix is usually taken from those bands, and is only rough.", "HSE06 with spin–orbit coupling isn't set up here for magnets.", "Spin–orbit coupling, which is left out, splits a partly filled f shell, and may change this gap markedly.", "Coordinates of k are in the reciprocal axes of the conventional cell.", "The remaining notes are on the crystal's structure and ground state.", "Few compounds of Pa have been made, so a missing competing phase is likelier than usual.", "A partly filled 5f shell has several states in r²SCAN, and a calculation can end in one that is up to 0.1 eV per atom above the lowest, with another gap and another ranking of the magnetic orders. In our tests, r²SCAN's volumes for metals with moments on uranium, plutonium or americium ran from 6% too small to 15% too large.", "The ground state's moments on protactinium are the spins alone, without the orbital moments that spin–orbit coupling brings. The real moments on protactinium, and their order, may be quite different, and in many such metals they vanish.", "DFT can miss strong correlation in the 5f bands of protactinium, so the real states at the Fermi level may be quite different.", "r²SCAN+rVV10 can give a metal moments that are too large, or that the real one lacks, and can choose the wrong order."], "caution": "The crystal's structure or ground state is in some doubt; see the notes after the results.", "values": {"band_gap_eV": 0.44, "gap_type": "indirect, but nearly direct", "valence_top_at": "near k = (0.33, 0.33, 0)", "conduction_bottom_at": "zone-boundary point k = (0, 0.5, 1)", "least_direct_gap_eV": 0.47, "least_direct_gap_at": "zone-boundary point k = (0, 0.5, 1)", "band_gap_with_spin_orbit_eV": null, "sizes_of_the_largest_moments_within_atomic_spheres_μB": {"Pa": 0.93}}, "structure": {"cell": {"a": 4.315, "c": 22.348}, "sites": [["Ba", "3a", 0, 0, 0], ["Pa", "3b", 0, 0, 0.5], ["As", "6c", 0, 0, 0.2355]], "relaxed_in": "r²SCAN+rVV10", "starting_structure": "a calculated one from the Open Quantum Materials Database"}, "ground_state": {"method": "r²SCAN+rVV10", "program": "dft", "energy_above_hull_meV_per_atom": 1, "band_gap_eV": 0.0, "band_gap_with_spin_orbit_eV": 0.0, "magnetic_order": "ferromagnetic", "kind_of_order_is_decided_in_this_method": false}, "notes_on_the_results": {"notes": ["Both edges belong to the majority spin.", "The remaining notes are on the crystal's structure and ground state.", "The magnetic order is undecided, since the lowest states are too close to rank with confidence.", "Spin–orbit coupling takes the ground state's density of states at the Fermi level from 0.66 to 0.85 per eV per atom. So large a change may come from a sharp peak, and is then unreliable."]}, "run_times": {"this_property": ["HSE06 single point with band energies, 3 runs (4 atoms, 196 k-points, bands at 5 k-points, spin-polarised): 1.7 to 6.4 min each on 16 vCPUs, summing to 11 min.", "PBEsol+U single point, 2 runs (4 atoms, 25 k-points, spin-polarised): 3 to 5 s each on 4 vCPUs (Intel Xeon).", "PBEsol+U search for the lowest filling of the orbitals (4 atoms, 25 k-points, spin-polarised, light settings): 4 s on 4 vCPUs (Intel Xeon).", "Together these used 2.9 vCPU-hours."]}}